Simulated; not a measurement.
{"material": "bilayer TaSe₂Br₂", "family": "van der Waals bilayers", "design": {"layer": "TaSe2Br2"}, "joint": "bilayer TaSe₂Br₂", "method": "Two layers in vacuum, at 0 K, with their atoms and lattice relaxed in r²SCAN+rVV10 (PAW, 500 eV, and 700 eV for the lattice). They are also pressed up to 1.2 Å closer and relaxed again, and the lower minimum is kept. Stiffnesses are those between the layers' centres of mass, with each plane of atoms free to move as a whole, and that for shear is the mean of two directions. The parted layers keep the joint's lattice. Where a crystal has two unlike gaps that alternate, only one is calculated. Band gaps are found on a k-mesh, where any spin–orbit shift is r²SCAN's, and any shift to HSE06 is interpolated from a mesh that may be coarser. Energies and forces have no spin–orbit coupling or dipole correction. No other stacking, magnetic order or charge-density wave is sought.", "check_against_measurements": {"summary": "Against the shear modes of few-layer graphene, hBN and 18 stacks of chalcogenides, measured by Raman scattering or pump and probe, the mean shear stiffness was 38% off in a change between two of them, and it met the check's bar only without Bi₂Te₃ (Zhao et al., 2014), which had been set aside beforehand. It was too low in every case, and by 26 to 62% in the tellurides, among them MnBi₂Te₄ (Bartram et al., 2022), the only magnet or ternary, and one crystal's softer direction was threefold off (Froehlicher et al., 2017). Against breathing modes the normal stiffness was too low in 17 of 20 crystals, and most of its error is from Bi₂Te₃ and MnBi₂Te₄, whose measurements others contradict. The gap was 0.15 Å wider on average than 26 bulk crystals' (Crystallography Open Database), or 0.08 Å without the four whose outermost atoms are pnictogens. The work of separation missed its bar, and at 0.19 J/m² off in a change did no better than predicting none.", "properties": {"shear stiffness": {"bar": "met", "least_change_taken_as_resolved": "40%"}, "normal stiffness": {"bar": "missed, with an error in a change of 76% on all 20 crystals, against a bar of 28%, and 104% for predicting no change", "least_change_taken_as_resolved": "80%"}, "gap between the layers": {"bar": "missed, with an error in a change of 0.33 Å, against a bar of 0.15, and 0.64 for predicting no change", "least_change_taken_as_resolved": "0.35 Å"}}, "failed": {"work of separation": "an error in a change of 0.19 J/m², against a bar of 0.10 and 0.19 for predicting no change"}}, "start": "The layers began as they lie in a library's structure of the crystal, which a learned potential had relaxed. The library doesn't list that structure as measured. Their gap began at 2.69 Å. Once relaxed, they were pressed 1.2 Å closer and relaxed again, which led to the same energy, within 0.002 J/m².", "spins": "The calculation has no spin polarisation.", "k_mesh": [10, 9], "values": {"normal_stiffness_GPa_per_nm": 43.0, "breathing_mode_per_cm": 23.8, "breathing_mode_share_of_rigid_motion": 0.99, "shear_stiffness_GPa_per_nm": 10.0, "shear_modes_per_cm": [11.2, 11.6], "gap_between_outermost_nuclei_angstrom": 2.247, "nearest_atoms": "Se–Se", "nearest_distance_angstrom": 3.6, "work_of_separation_J_per_m2": 0.238, "rigid_pull_angstrom_and_J_per_m2": [[-0.366, 0.0441], [-0.186, 0.0095], [-0.006, 0.0], [0.174, 0.0057], [0.354, 0.0199], [0.534, 0.0383], [0.714, 0.058], [0.894, 0.0774], [1.074, 0.0956]], "one_layer_as_it_lies_in_the_joint": {"method": "HSE06 plus r²SCAN's spin–orbit shift", "band_gap_eV": 1.97}, "bilayer": {"method": "HSE06 plus r²SCAN's spin–orbit shift", "band_gap_eV": 1.76}}, "structure_before_relaxing": {"lattice_angstrom": [[6.7165, 0.0, 0.0], [-3.3582, 5.8721, 0.0], [0.0, 0.0, 25.92]], "symbols": ["Ta", "Se", "Se", "Br", "Br", "Se", "Se", "Br", "Br", "Ta", "Ta", "Se", "Se", "Br", "Br", "Se", "Se", "Br", "Br", "Ta"], "positions_angstrom": [[3.358, 4.389, 9.418], [0.09, 0.0, 7.219], [1.993, 0.0, 8.554], [-1.252, 3.421, 10.948], [1.252, 3.421, 7.887], [6.626, 0.0, 11.617], [4.724, 0.0, 10.282], [2.106, 2.451, 10.948], [4.611, 2.451, 7.887], [0.0, 1.483, 9.418], [-0.682, 4.389, 16.502], [2.767, 0.0, 14.303], [4.669, 0.0, 15.638], [1.424, 3.421, 18.033], [3.929, 3.421, 14.972], [2.587, 0.0, 18.701], [0.684, 0.0, 17.366], [4.782, 2.451, 18.033], [0.571, 2.451, 14.972], [2.677, 1.483, 16.502]], "layer": [0, 0, 0, 0, 0, 0, 0, 0, 0, 0, 1, 1, 1, 1, 1, 1, 1, 1, 1, 1]}, "structure": {"lattice_angstrom": [[6.6362, 0.0, 0.0], [-3.3181, 5.8247, 0.0], [0.0, 0.0, 25.92]], "symbols": ["Ta", "Se", "Se", "Br", "Br", "Se", "Se", "Br", "Br", "Ta", "Ta", "Se", "Se", "Br", "Br", "Se", "Se", "Br", "Br", "Ta"], "positions_angstrom": [[3.328, 4.373, 9.646], [0.094, 0.0, 7.457], [1.985, 0.0, 8.758], [-1.243, 3.381, 11.17], [1.264, 3.387, 8.119], [6.555, 0.0, 11.839], [4.667, 0.0, 10.535], [2.075, 2.443, 11.17], [4.582, 2.437, 8.119], [0.01, 1.451, 9.646], [-0.683, 4.373, 16.28], [2.725, 0.0, 14.087], [4.614, 0.0, 15.391], [1.38, 3.387, 17.807], [3.887, 3.381, 14.756], [2.551, 0.0, 18.469], [0.66, 0.0, 17.168], [4.699, 2.437, 17.807], [0.569, 2.443, 14.756], [2.635, 1.451, 16.28]], "layer": [0, 0, 0, 0, 0, 0, 0, 0, 0, 0, 1, 1, 1, 1, 1, 1, 1, 1, 1, 1]}, "run_times": ["r²SCAN+rVV10 relaxation of the lattice in the DFT code, 2 runs (20 atoms): 256 to 306 s each on 16 vCPUs (AMD EPYC, Intel Xeon).", "r²SCAN+rVV10 relaxation, 3 runs (10 to 20 atoms): 34 to 157 s each on 16 vCPUs (AMD EPYC).", "r²SCAN+rVV10 single points, 13 runs (20 atoms): 40 to 742 s each on 16 vCPUs (AMD EPYC, Intel Xeon).", "r²SCAN+rVV10 band edges, 4 runs (10 to 20 atoms): 17 to 52 s each on 16 vCPUs (AMD EPYC).", "r²SCAN spin–orbit band edges (10 atoms): 84 s on 16 vCPUs (AMD EPYC).", "HSE06 band edges, 2 runs (10 to 20 atoms): 150 to 282 s each on 16 vCPUs (Intel Xeon).", "r²SCAN spin–orbit band edges (20 atoms): 85 s on 60 vCPUs (AMD EPYC)."]}